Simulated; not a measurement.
{"series": "recombinative desorption, as the reaction changes (crystal: Si₀.₅Ge₀.₅; face: (001)-2×1; cover of the other sites: H; site: neighbouring atoms of two dimers in one row; strain: that of growth on Si)", "what_changes": "the reaction", "about": "These values are gathered from the members' own records, and the series may have further members that aren't given here. A pair of members is compared in the methods that have both. The methods disagree on it if two put it in opposite orders, each by more than any stated margin, and it's otherwise too close to tell if one is within that margin. Signs are counted likewise. A percentage is null where the mean size is within the margin. Agreement between methods doesn't show that they're right.", "quantities": [{"quantity": "the barrier from the lowest earlier minimum on the surface to the saddle, in eV", "methods_and_checks": [{"for": ["Cl* + H* → HCl(g), at neighbouring atoms of two dimers in one row (Si–Cl and Si–H)"], "about": "Plane-wave PAW DFT on slabs in the DFT code, with no zero-point terms. A learned potential proposed the structures, r²SCAN+rVV10 converged them, and any other method is a single point on those. This sort of step missed our check against measurements. Against 6 measured barriers to the desorption of H₂ from Si, Ge and diamond, and of HCl and HBr from Ge, with zero-point terms added and the lowest of our mechanisms for each, r²SCAN+rVV10 was off by 0.33 eV on average (15% of their mean size), and too high in 4. On the same structures the error was 0.34 eV (15%) in HSE06-D3(BJ), 0.43 eV (19%) in rev-vdW-DF2, 0.49 eV (21%) in RPBE. Of 8 differences over 0.3 eV between those cases, r²SCAN+rVV10 had the right sign in 8, and was off by 0.63 eV (39%) on average. Most of the references rest on desorption peaks with an assumed prefactor, and are uncertain by about 15%. The largest misses, on diamond, are each for one mechanism. RPBE has no dispersion term, so can put a state that dispersion binds, as it does a large adsorbed molecule, far too high. The methods' agreement is therefore also counted without it. A value “on a cluster” is a hybrid's on the slab, corrected to the named method on a cluster that is cut from it, and so isn't independent of that hybrid's."}, {"for": ["H* + H* → H₂(g), at neighbouring atoms of two dimers in one row (Si–H and Si–H)"], "about": "Plane-wave PAW DFT on slabs in the DFT code, with no zero-point terms. A learned potential proposed the structures, r²SCAN+rVV10 converged them, and any other method is a single point on those. This sort of step missed our check against measurements. Against 6 measured barriers to the desorption of H₂ from Si, Ge and diamond, and of HCl and HBr from Ge, with zero-point terms added and the lowest of our mechanisms for each, r²SCAN+rVV10 was off by 0.33 eV on average (15% of their mean size), and too high in 4. On the same structures the error was 0.34 eV (15%) in HSE06-D3(BJ), 0.43 eV (19%) in rev-vdW-DF2, 0.49 eV (21%) in RPBE. Of 8 differences over 0.3 eV between those cases, r²SCAN+rVV10 had the right sign in 8, and was off by 0.63 eV (39%) on average. Most of the references rest on desorption peaks with an assumed prefactor, and are uncertain by about 15%. The largest misses, on diamond, are each for one mechanism. RPBE has no dispersion term, so can put a state that dispersion binds, as it does a large adsorbed molecule, far too high. The methods' agreement is therefore also counted without it."}], "members": [{"member": "Cl* + H* → HCl(g), at neighbouring atoms of two dimers in one row (Si–Cl and Si–H)", "note": "Its own record lists a doubt. Its saddle is very loose, or another motion's.", "r²SCAN+rVV10": 3.12, "HSE06-D3(BJ)": 3.03, "rev-vdW-DF2": 2.79, "RPBE": 2.67, "ωB97M-V on a cluster": 3.34}, {"member": "H* + H* → H₂(g), at neighbouring atoms of two dimers in one row (Si–H and Si–H)", "r²SCAN+rVV10": 2.37, "HSE06-D3(BJ)": 2.35, "rev-vdW-DF2": 2.13, "RPBE": 2.17}], "agreement": {"margin": 0.03, "all methods but RPBE and ωB97M-V on a cluster": {"on_each_member's_sign": {"agree": 2, "disagree": 0}, "on_each_pair's_order": {"agree": 1, "disagree": 0}}, "all methods": {"on_each_member's_sign": {"agree": 2, "disagree": 0}, "on_each_pair's_order": {"agree": 1, "disagree": 0}}, "HSE06-D3(BJ) against r²SCAN+rVV10": {"on_each_member's_sign": {"agree": 2, "disagree": 0}, "on_each_pair's_order": {"agree": 1, "disagree": 0}, "mean_difference": -0.055, "mean_absolute_difference_as_percent_of_the_mean_size": 2.0, "mean_absolute_difference_in_changes_between_members_as_percent_of_their_mean_size": 9.3}, "rev-vdW-DF2 against r²SCAN+rVV10": {"on_each_member's_sign": {"agree": 2, "disagree": 0}, "on_each_pair's_order": {"agree": 1, "disagree": 0}, "mean_difference": -0.285, "mean_absolute_difference_as_percent_of_the_mean_size": 10.4, "mean_absolute_difference_in_changes_between_members_as_percent_of_their_mean_size": 12.0}, "RPBE against r²SCAN+rVV10": {"on_each_member's_sign": {"agree": 2, "disagree": 0}, "on_each_pair's_order": {"agree": 1, "disagree": 0}, "mean_difference": -0.325, "mean_absolute_difference_as_percent_of_the_mean_size": 11.8, "mean_absolute_difference_in_changes_between_members_as_percent_of_their_mean_size": 33.3}}}, {"quantity": "the largest rise on the whole way from the reactants to the products, any desorption included, in eV", "methods_and_checks": [{"for": ["Cl* + H* → HCl(g), at neighbouring atoms of two dimers in one row (Si–Cl and Si–H)"], "about": "Plane-wave PAW DFT on slabs in the DFT code, with no zero-point terms. A learned potential proposed the structures, r²SCAN+rVV10 converged them, and any other method is a single point on those. This sort of step missed our check against measurements. Against 6 measured barriers to the desorption of H₂ from Si, Ge and diamond, and of HCl and HBr from Ge, with zero-point terms added and the lowest of our mechanisms for each, r²SCAN+rVV10 was off by 0.33 eV on average (15% of their mean size), and too high in 4. On the same structures the error was 0.34 eV (15%) in HSE06-D3(BJ), 0.43 eV (19%) in rev-vdW-DF2, 0.49 eV (21%) in RPBE. Of 8 differences over 0.3 eV between those cases, r²SCAN+rVV10 had the right sign in 8, and was off by 0.63 eV (39%) on average. Most of the references rest on desorption peaks with an assumed prefactor, and are uncertain by about 15%. The largest misses, on diamond, are each for one mechanism. RPBE has no dispersion term, so can put a state that dispersion binds, as it does a large adsorbed molecule, far too high. The methods' agreement is therefore also counted without it. A value “on a cluster” is a hybrid's on the slab, corrected to the named method on a cluster that is cut from it, and so isn't independent of that hybrid's."}, {"for": ["H* + H* → H₂(g), at neighbouring atoms of two dimers in one row (Si–H and Si–H)"], "about": "Plane-wave PAW DFT on slabs in the DFT code, with no zero-point terms. A learned potential proposed the structures, r²SCAN+rVV10 converged them, and any other method is a single point on those. This sort of step missed our check against measurements. Against 6 measured barriers to the desorption of H₂ from Si, Ge and diamond, and of HCl and HBr from Ge, with zero-point terms added and the lowest of our mechanisms for each, r²SCAN+rVV10 was off by 0.33 eV on average (15% of their mean size), and too high in 4. On the same structures the error was 0.34 eV (15%) in HSE06-D3(BJ), 0.43 eV (19%) in rev-vdW-DF2, 0.49 eV (21%) in RPBE. Of 8 differences over 0.3 eV between those cases, r²SCAN+rVV10 had the right sign in 8, and was off by 0.63 eV (39%) on average. Most of the references rest on desorption peaks with an assumed prefactor, and are uncertain by about 15%. The largest misses, on diamond, are each for one mechanism. RPBE has no dispersion term, so can put a state that dispersion binds, as it does a large adsorbed molecule, far too high. The methods' agreement is therefore also counted without it."}], "members": [{"member": "Cl* + H* → HCl(g), at neighbouring atoms of two dimers in one row (Si–Cl and Si–H)", "note": "Its own record lists a doubt.", "r²SCAN+rVV10": 3.23, "HSE06-D3(BJ)": 3.22, "rev-vdW-DF2": 3.15, "RPBE": 2.83}, {"member": "H* + H* → H₂(g), at neighbouring atoms of two dimers in one row (Si–H and Si–H)", "r²SCAN+rVV10": 2.37, "HSE06-D3(BJ)": 2.39, "rev-vdW-DF2": 2.29, "RPBE": 2.17}], "agreement": {"margin": 0.03, "all methods but RPBE": {"on_each_member's_sign": {"agree": 2, "disagree": 0}, "on_each_pair's_order": {"agree": 1, "disagree": 0}}, "all methods": {"on_each_member's_sign": {"agree": 2, "disagree": 0}, "on_each_pair's_order": {"agree": 1, "disagree": 0}}, "HSE06-D3(BJ) against r²SCAN+rVV10": {"on_each_member's_sign": {"agree": 2, "disagree": 0}, "on_each_pair's_order": {"agree": 1, "disagree": 0}, "mean_difference": 0.005, "mean_absolute_difference_as_percent_of_the_mean_size": 0.5, "mean_absolute_difference_in_changes_between_members_as_percent_of_their_mean_size": 3.5}, "rev-vdW-DF2 against r²SCAN+rVV10": {"on_each_member's_sign": {"agree": 2, "disagree": 0}, "on_each_pair's_order": {"agree": 1, "disagree": 0}, "mean_difference": -0.08, "mean_absolute_difference_as_percent_of_the_mean_size": 2.9, "mean_absolute_difference_in_changes_between_members_as_percent_of_their_mean_size": 0.0}, "RPBE against r²SCAN+rVV10": {"on_each_member's_sign": {"agree": 2, "disagree": 0}, "on_each_pair's_order": {"agree": 1, "disagree": 0}, "mean_difference": -0.3, "mean_absolute_difference_as_percent_of_the_mean_size": 10.7, "mean_absolute_difference_in_changes_between_members_as_percent_of_their_mean_size": 23.3}}}, {"quantity": "the reaction energy, in eV", "methods_and_checks": [{"for": ["Cl* + H* → HCl(g), at neighbouring atoms of two dimers in one row (Si–Cl and Si–H)"], "about": "Plane-wave PAW DFT on slabs in the DFT code, with no zero-point terms. A learned potential proposed the structures, r²SCAN+rVV10 converged them, and any other method is a single point on those. This sort of step missed our check against measurements. Against 6 measured barriers to the desorption of H₂ from Si, Ge and diamond, and of HCl and HBr from Ge, with zero-point terms added and the lowest of our mechanisms for each, r²SCAN+rVV10 was off by 0.33 eV on average (15% of their mean size), and too high in 4. On the same structures the error was 0.34 eV (15%) in HSE06-D3(BJ), 0.43 eV (19%) in rev-vdW-DF2, 0.49 eV (21%) in RPBE. Of 8 differences over 0.3 eV between those cases, r²SCAN+rVV10 had the right sign in 8, and was off by 0.63 eV (39%) on average. Most of the references rest on desorption peaks with an assumed prefactor, and are uncertain by about 15%. The largest misses, on diamond, are each for one mechanism. RPBE has no dispersion term, so can put a state that dispersion binds, as it does a large adsorbed molecule, far too high. The methods' agreement is therefore also counted without it. A value “on a cluster” is a hybrid's on the slab, corrected to the named method on a cluster that is cut from it, and so isn't independent of that hybrid's."}, {"for": ["H* + H* → H₂(g), at neighbouring atoms of two dimers in one row (Si–H and Si–H)"], "about": "Plane-wave PAW DFT on slabs in the DFT code, with no zero-point terms. A learned potential proposed the structures, r²SCAN+rVV10 converged them, and any other method is a single point on those. This sort of step missed our check against measurements. Against 6 measured barriers to the desorption of H₂ from Si, Ge and diamond, and of HCl and HBr from Ge, with zero-point terms added and the lowest of our mechanisms for each, r²SCAN+rVV10 was off by 0.33 eV on average (15% of their mean size), and too high in 4. On the same structures the error was 0.34 eV (15%) in HSE06-D3(BJ), 0.43 eV (19%) in rev-vdW-DF2, 0.49 eV (21%) in RPBE. Of 8 differences over 0.3 eV between those cases, r²SCAN+rVV10 had the right sign in 8, and was off by 0.63 eV (39%) on average. Most of the references rest on desorption peaks with an assumed prefactor, and are uncertain by about 15%. The largest misses, on diamond, are each for one mechanism. RPBE has no dispersion term, so can put a state that dispersion binds, as it does a large adsorbed molecule, far too high. The methods' agreement is therefore also counted without it."}], "members": [{"member": "Cl* + H* → HCl(g), at neighbouring atoms of two dimers in one row (Si–Cl and Si–H)", "note": "Its own record lists a doubt.", "r²SCAN+rVV10": 3.23, "HSE06-D3(BJ)": 3.22, "rev-vdW-DF2": 3.15, "RPBE": 2.8}, {"member": "H* + H* → H₂(g), at neighbouring atoms of two dimers in one row (Si–H and Si–H)", "r²SCAN+rVV10": 2.37, "HSE06-D3(BJ)": 2.39, "rev-vdW-DF2": 2.29, "RPBE": 2.14}], "agreement": {"margin": 0.03, "all methods but RPBE": {"on_each_member's_sign": {"agree": 2, "disagree": 0}, "on_each_pair's_order": {"agree": 1, "disagree": 0}}, "all methods": {"on_each_member's_sign": {"agree": 2, "disagree": 0}, "on_each_pair's_order": {"agree": 1, "disagree": 0}}, "HSE06-D3(BJ) against r²SCAN+rVV10": {"on_each_member's_sign": {"agree": 2, "disagree": 0}, "on_each_pair's_order": {"agree": 1, "disagree": 0}, "mean_difference": 0.005, "mean_absolute_difference_as_percent_of_the_mean_size": 0.5, "mean_absolute_difference_in_changes_between_members_as_percent_of_their_mean_size": 3.5}, "rev-vdW-DF2 against r²SCAN+rVV10": {"on_each_member's_sign": {"agree": 2, "disagree": 0}, "on_each_pair's_order": {"agree": 1, "disagree": 0}, "mean_difference": -0.08, "mean_absolute_difference_as_percent_of_the_mean_size": 2.9, "mean_absolute_difference_in_changes_between_members_as_percent_of_their_mean_size": 0.0}, "RPBE against r²SCAN+rVV10": {"on_each_member's_sign": {"agree": 2, "disagree": 0}, "on_each_pair's_order": {"agree": 1, "disagree": 0}, "mean_difference": -0.33, "mean_absolute_difference_as_percent_of_the_mean_size": 11.8, "mean_absolute_difference_in_changes_between_members_as_percent_of_their_mean_size": 23.3}}}]}